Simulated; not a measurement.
{"formula": "HgC4N2H4Cl2", "space_group": "Imma", "property": "refractive index and optical absorption", "method": {"name": "r²SCAN+rVV10 by independent particles, moved to HSE06's gap, without excitons, local fields, phonons or spin–orbit coupling", "program": "dft", "known_error": "In our tests on 54 crystals with direct gaps over 1.2 eV, it missed the refractive index measured below the gap by 3% on average, while Abbe numbers were about a quarter too high, and absorption near the edge was often only half the measured."}, "notes": ["Local fields would lower the index and the absorption most for light polarised perpendicular to its chains. If p, d or f levels of Hg form a band edge, spin–orbit coupling mixes them, which can brighten a weak or forbidden transition, though not one that parity forbids, and can shrink the spread between polarisations.", "The onsets share the error of HSE06's gap. In our tests on 150 semiconductors to which it gave 1 to 4 eV, HSE06 missed the measured gap by 0.3 eV on average, and was up to about 1 eV too narrow in ionic ones.", "Coordinates of k are in the reciprocal axes of the conventional cell.", "The remaining notes are on the crystal's structure and ground state.", "Another structure of this formula may hold other molecules, as an isomer does, and then isn't a form of the same compound.", "The gap in r²SCAN+rVV10 is typically 20 to 30% too narrow, by our tests."], "caution": "The crystal's structure or ground state is in some doubt; see the notes after the results.", "values": {"refractive_index_at_long_wavelengths": 1.89, "electronic_permittivity": 3.57, "refractive_index_at_589_nm": 1.94, "refractive_index_at_589_nm_by_polarisation": {"along a": 2.06, "along b": 1.78, "along c": 1.98}, "birefringence_at_long_wavelengths": 0.247, "birefringence_at_589_nm": 0.273, "abbe_number": 23, "onset_of_direct_absorption_at_1_per_μm_eV": 3.6, "onset_above_band_gap_eV": 0.18, "onset_of_direct_absorption_at_10_per_μm_eV": 4.91, "direct_absorption_at_589_nm_per_μm": 0, "efficiency_of_an_ideal_solar_cell_0.5_μm_thick_by_direct_absorption_percent": 0.8}, "structure": {"cell": {"a": 7.142, "b": 7.239, "c": 12.899}, "sites": [["Hg", "4c", 0.25, 0.25, 0.25], ["C", "8i", 0.0964, 0.25, 0.5979], ["C", "8i", 0.1868, 0.25, 0.5022], ["N", "8i", 0.0923, 0.25, 0.4137], ["H", "8i", 0.1769, 0.25, 0.6688], ["H", "8i", 0.1622, 0.25, 0.0052], ["Cl", "8h", 0, 0.0044, 0.1749]], "relaxed_in": "r²SCAN+rVV10", "starting_structure": "a measured one from the Crystallography Open Database"}, "ground_state": {"method": "r²SCAN+rVV10", "program": "dft", "energy_above_hull_meV_per_atom": 312, "magnetic_order": "none"}, "notes_on_the_results": {"notes": ["Every transition is moved up by 0.98 eV, which makes the least direct gap 3.57 eV, as in HSE06. The band gap in HSE06 is 3.42 eV, and without phonons nothing is absorbed between the two.", "The transition across r²SCAN+rVV10's least direct gap, at a point near k = (0.27, 0, 0), is weak: its Kane energy 2|p|²/m is 0.06 eV, as a mean over polarisations (0.00 along a, 0.00 along b and 0.19 along c). The first transition at that point whose mean Kane energy is 1 eV or more lies 2.13 eV higher.", "Some polarisation reaches 1 per μm at 3.57 eV, and at 3.82 eV all of them do, a spread of 0.25 eV. By axis, it is first reached at 3.61 eV along a, 3.82 eV along b and 3.57 eV along c.", "Up to 11 eV, the mean ε₂, smoothed by 0.1 eV, has peaks of 0.73 at 4.0 eV, 6.6 at 6.5 eV, 6.2 at 7.2 eV and 2.8 at 10.3 eV.", "The remaining notes are on the crystal's structure and ground state.", "Its volume ends 5% smaller than in the measured structure from which it began. The calculation leaves out thermal and zero-point expansion.", "Another structure of this formula, a measured one (COD 2203719) in space group C2/m, lies 53 meV per atom below the crystal."]}, "run_times": {"this_property": ["HSE06 single point with band energies (26 atoms, 32 k-points, bands at 5 k-points): 21 s on 16 vCPUs (AMD EPYC).", "r²SCAN+rVV10 single point with independent-particle optics, 2 runs (26 atoms, 72 k-points): 15 s (1 k-point for the optics, 40 empty bands) and 2.2 min (74 empty bands, k·p interpolation between the k-points) on 16 vCPUs (AMD EPYC).", "Together these used 45 vCPU-minutes."]}}